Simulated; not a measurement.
{"fragment": "HI", "formula": "HI", "covered_by": "hfac*, 2 in the cell, or 1.3 a nm²", "abbreviations": {"hfac": "hexafluoroacetylacetonate, C5HO2F6"}, "face": "Ru(0001)", "about": "Part of a network of reactions for the thermal atomic layer deposition of Ru on itself. The slab was cut from the crystal at rev-vdW-DF2's lattice (a = 2.711, c = 4.276 Å), and is 6.4 Å thick, with its lowest 50% of atoms held. In rev-vdW-DF2's tests of this slab with Cl, CO and an adatom, a finer k-mesh than the energies' moved an energy of adsorption by up to 0.01 eV (0.5%), a wider cell (where the site was the same) by 0.01 eV (0.6%), and more held layers by 0.07 eV (3.3%), where the percentages are of those energies' mean size.", "method": "Plane-wave PAW DFT in our DFT code. rev-vdW-DF2 made the structures and vibrations, from starts that learned potentials proposed, and r²SCAN+rVV10, optB88-vdW and RPBE are single points on those structures. optB88-vdW is close kin to rev-vdW-DF2, so their agreement shows little. RPBE has no dispersion, so it binds large fragments too weakly, to the slab and to each other. A star marks what is adsorbed. Energies are electronic, with no zero-point energy unless they say so. PET-MAD ran with D3 dispersion. The slab is Ru100, with its lowest 50 atoms held, in a cell of 1.59 nm² by 25 Å, with a dipole correction. Its k-mesh is 2×2 shifted for structures and 3×3 shifted for energies, which are extrapolated from a Gaussian smearing of 0.2 eV. Each energy had a search for lower electronic states. rev-vdW-DF2's also tested for a magnet, and the other methods have spin only where it found one. In a bond or a structure the slab's atoms are marked (s) and the layer's (l), and z is from the slab's highest atom under the layer alone. Atoms count as bonded within 1.22 times the sum of their covalent radii plus 0.1 Å, and hollows of different stacking aren't told apart. Wavenumbers are with the slab held still, so by the reduced mass the stretch of a bond to one of its atoms is too low, by up to about half where that atom is much the lighter. The layer is held still too, so the stretch of a heavy atom's bond to one of its light atoms can be several times too low. The layer's copies are spectators, and whatever the equation names is added to them. Every structure has that same count, which stay whole on the slab but are arranged anew, and its energy is taken against the layer alone, as its own search arranged it, which needn't be the lowest way. What is added can squeeze the spectators into the rest of a small cell, which can cost more than on a wide face at this coverage. Only a metal atom that is added, bare or in a complex, may bond to spectators, and not if one of its ligands is their like. Any other bond to one counts as another species, and so as another step. Whether such a layer would form, or last at a process's temperature, isn't tested here.", "the_layer_alone_in_rev-vdW-DF2": {"copies_by_their_bonds": {"C to 1 Ru (×2); C to 2 Ru; O to 2 Ru (×2)": 2}}, "known_errors": ["Against 9 binding energies of H, O and small molecules on Ru, Rh and Ir, derived from measurements, the mean absolute error was 0.33 eV (29% of the mean size) in rev-vdW-DF2, 0.49 (43%) in r²SCAN+rVV10, 0.33 (29%) in optB88-vdW and 0.29 (25%) in RPBE. In rev-vdW-DF2, all of them were too strong. RPBE's error is mostly that of NH₃ and two alkanes, which it binds too weakly or not at all. In rev-vdW-DF2, 7 differences between them of over 0.2 eV (0.61 on average) were 25% off, and 100% had the right sign. So rev-vdW-DF2 missed our pass mark (0.2 eV and 25%, with differences under 50% off and 85% right in sign). Trends between faces are barely tested. No measured case had a halogen, a precursor or a large ligand, or was on Mo or a compound.", "That check is of clean faces. Among spectators only two values were checked, water's binding among O on Ru and CO's barrier to burning among O on Rh (with 0.44 of a layer, against the measured 0.5), and the mean absolute error was 0.18 eV (20% of the mean size) in rev-vdW-DF2, 0.33 (37%) in r²SCAN+rVV10, 0.18 (21%) in optB88-vdW and 0.27 (30%) in RPBE. These are too few for a pass.", "A lower arrangement may exist. A fragment that is no step's reactant has seldom had such a start.", "Of 161 random states and tops on covered faces, a search twice as long from another seed found one lower by over 0.1 eV for 29 (18%), by 1.12 eV at most, and only a higher one for 25. It found one for 1 of the 2 that had none.", "In 14 random cases with no spin in the narrower cells, VASP's r²SCAN+rVV10 gave the saddles' heights over their two ends within 0.008 eV of this program's on average (1.0% of their mean size), and 0.04 eV at worst."], "search": "The learned potential PET-MAD relaxed 69 starts, and then 32 changes to the lowest. Some were set aside, as it broke up (28 starts); it bonded to a spectator (4 starts). Another learned potential relaxed the lowest again. DFT relaxed 4 of the proposed structures.", "reaction": "HI(g) → HI*", "its_energy_eV": {"covered": {"rev-vdW-DF2": -1.03, "r²SCAN+rVV10": -1.16, "optB88-vdW": -1.01, "RPBE": -0.25, "range": "0.91 eV, 106% of their mean size (0.15 eV without RPBE)", "signs": "agree"}}, "in_rev-vdW-DF2": {"bonded": "I to 3 Ru", "bonds_to_the_slab_Å": {"I1–Ru(s)": [2.75, 2.75, 3.18]}, "own_bonds_Å": {"I1–H2": 1.69}, "bader_charge_e": 0.2, "bader_charges_e": {"I1": 0.23, "H2": -0.03}, "work_function_eV": {"the_layer_alone": 5.59, "with_it": 5.27}, "wavenumbers_cm-1": "53 56 102 284 421 1824", "to_the_nearest_spectators_Å": ["H2–F(l) 2.26", "I1–F(l) 3.74"], "structure_Å": "I1 0.00 0.00 2.28; H2 -1.30 -0.73 3.09; Ru(s) 0.39 -1.36 -0.08; Ru(s) -0.97 1.01 -0.08; Ru(s) 1.80 1.04 -0.12; F(l) -2.87 -2.33 2.83; F(l) -0.16 -3.72 2.63"}, "notes": ["So that value says nothing of the layer's effect, and isn't given."], "run_times": ["a search for a fragment's layers with the learned potential PET-MAD (212 atoms): 6,185 s on 16 vCPUs (AMD EPYC).", "anneals by molecular dynamics, and relaxations with a learned potential, and not DFT (128 atoms): 89 s on one shared H100.", "relaxations with a learned potential, and not DFT, 2 runs (128 to 130 atoms): 2 s each on one shared H100.", "rev-vdW-DF2 relaxation of a slab in our DFT code, 8 runs (128 to 130 atoms): 179 to 580 s each on 16 vCPUs (AMD EPYC, Intel Xeon).", "a run of our DFT code that needed more memory, 3 runs (128 to 130 atoms): 265 to 754 s each on 16 vCPUs (AMD EPYC, Intel Xeon).", "rev-vdW-DF2 single point on a slab in our DFT code, with a search for lower electronic states, 3 runs (128 to 130 atoms): 447 to 580 s each on 32 vCPUs (AMD EPYC).", "a search for a fragment's poses with the learned potential PET-MAD (102 atoms): 327 s on 16 vCPUs (Intel Xeon).", "a search for a fragment's poses among spectators with the learned potential PET-MAD (130 atoms): 678 s on 16 vCPUs (Intel Xeon).", "rev-vdW-DF2 single point on a slab in our DFT code, with a search for lower electronic states, 2 runs (128 atoms): 69 to 893 s each on 16 vCPUs (AMD EPYC).", "r²SCAN+rVV10 single point on a slab in our DFT code, with a search for lower electronic states, 2 runs (128 to 130 atoms): 574 to 1,294 s each on 16 vCPUs (Intel Xeon).", "optB88-vdW single point on a slab in our DFT code, with a search for lower electronic states, 2 runs (128 to 130 atoms): 141 to 210 s each on 16 vCPUs (AMD EPYC, Intel Xeon).", "RPBE single point on a slab in our DFT code, with a search for lower electronic states, 2 runs (128 to 130 atoms): 119 to 212 s each on 16 vCPUs (AMD EPYC, Intel Xeon).", "rev-vdW-DF2 force constants of an adsorbate by finite differences in our DFT code (130 atoms): 449 s on 16 vCPUs (AMD EPYC)."]}